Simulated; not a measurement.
{"formula": "Cs2TlAg3Cl6", "space_group": "P4/mmm", "property": "refractive index and optical absorption", "method": {"name": "r²SCAN+rVV10 by independent particles, moved to HSE06's gap, without excitons, local fields, phonons or spin–orbit coupling", "program": "dft", "known_error": "In our tests on 54 crystals with direct gaps over 1.2 eV, it missed the refractive index measured below the gap by 3% on average, while Abbe numbers were about a quarter too high, and absorption near the edge was often only half the measured."}, "notes": ["If p, d or f levels of Tl form a band edge, spin–orbit coupling mixes them, which can brighten a weak or forbidden transition, though not one that parity forbids, and can shrink the spread between polarisations.", "The onsets share the error of HSE06's gap. In our tests on 80 compounds of Cu or Ag, HSE06 missed the measured gap by 0.35 eV on average, and was usually too narrow.", "In our tests on five halides of Tl or Pb, HSE06's gap with the coupling was 0.4 to 1.0 eV narrower than the measured one.", "The remaining notes are on the crystal's structure and ground state.", "r²SCAN+rVV10 puts Cu's and Ag's filled d levels too high, so such a compound's gap is typically 1 to 2 eV too narrow, and can close."], "caution": "Some of these results are doubtful; see the notes after them.", "values": {"refractive_index_at_long_wavelengths": 1.81, "electronic_permittivity": 3.27, "refractive_index_at_589_nm": 1.86, "refractive_index_at_589_nm_by_polarisation": {"across c": 1.85, "along c": 1.86}, "birefringence_at_long_wavelengths": 0.01, "birefringence_at_589_nm": 0.009, "abbe_number": null, "onset_of_direct_absorption_at_1_per_μm_eV": 3.82, "onset_above_band_gap_eV": 1.83, "onset_of_direct_absorption_at_10_per_μm_eV": 4.3, "direct_absorption_at_589_nm_per_μm": 0, "efficiency_of_an_ideal_solar_cell_0.5_μm_thick_by_direct_absorption_percent": 0.5}, "structure": {"cell": {"a": 5.178, "c": 14.518}, "sites": [["Cs", "2g", 0, 0, 0.2884], ["Tl", "1a", 0, 0, 0], ["Ag", "1d", 0.5, 0.5, 0.5], ["Ag", "2h", 0.5, 0.5, 0.1059], ["Cl", "2h", 0.5, 0.5, 0.3407], ["Cl", "4i", 0, 0.5, 0.1323]], "relaxed_in": "r²SCAN+rVV10", "starting_structure": "a calculated one from the Alexandria database"}, "ground_state": {"method": "r²SCAN+rVV10", "program": "dft", "energy_above_hull_meV_per_atom": 83, "magnetic_order": "none"}, "notes_on_the_results": {"notes": ["Every transition is moved up by 0.93 eV, which makes the least direct gap 3.25 eV, as in HSE06. The band gap in HSE06 is 1.99 eV, and without phonons nothing is absorbed between the two.", "The transition across r²SCAN+rVV10's least direct gap, at M, is forbidden or nearly so: its Kane energy 2|p|²/m is under 0.01 eV. The first transition at that point whose mean Kane energy is 1 eV or more lies 1.51 eV higher.", "Direct absorption that is under 1 per μm, but can still matter in a thick piece, begins at the least direct gap of 3.25 eV.", "Some polarisation reaches 1 per μm at 3.76 eV, and at 4.13 eV all of them do, a spread of 0.37 eV. By axis, it is first reached at 3.76 eV across c and 4.13 eV along c.", "Up to 10 eV, the mean ε₂, smoothed by 0.1 eV, has peaks of 1.0 at 4.5 eV, 2.7 at 5.8 eV, 4.4 at 7.1 eV and 3.4 at 8.1 eV.", "The mean index rises by 0.0362 from 656 to 486 nm, for an Abbe number of 23.7, which doesn't count, since with phonons the crystal would absorb some of that light across its indirect gap.", "Sunlight (AM1.5G) offers 14.8 mA/cm² above the band gap of 1.99 eV, of which a film 500 nm thick on a mirror, with no reflection at its front, absorbs 0.3 by direct transitions. With only the radiative loss of a perfect absorber with that gap, a film's efficiency would be 0.5%. With so indirect a gap a real film also absorbs with a phonon's help, as silicon does, and could be far more efficient.", "The remaining notes are on the crystal's structure and ground state.", "The crystal's relaxation moved far from the starting structure."]}, "run_times": {"this_property": ["HSE06 single point with band energies (12 atoms, 36 k-points, bands at 2 k-points): 38 s on 16 vCPUs (Intel Xeon).", "r²SCAN+rVV10 single point with independent-particle optics (12 atoms, 50 k-points, 133 bands, k·p interpolation between the k-points): 90 s on 4 vCPUs (Intel Xeon).", "r²SCAN+rVV10 single point with independent-particle optics (12 atoms, 50 k-points, 1 k-point for the optics, 24 empty bands): 43 s on 4 vCPUs (Intel Xeon).", "Together these used 19 vCPU-minutes."]}}